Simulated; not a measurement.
{"formula": "CuMnO2", "space_group": "C2/m", "property": "the gap and the moments in a hybrid functional", "method": {"name": "a hybrid functional, starting from the crystal as relaxed in r²SCAN+U (U = 1.7 eV on Mn)", "program": "dft", "settings": {"hybrid": "PBE0"}, "run_in": "PBE0", "as_run": ["The DFT code calculated the crystal as relaxed in r²SCAN+U, with no atom moved and in its magnetic order, in PBE0, which has 25% exact exchange at every range, with the rest of exchange and correlation from PBE."], "in_general": "Bands and any moments are made self-consistent in the hybrid from the ground state's magnetic order, with atoms held and without spin–orbit coupling. The less a crystal screens, the more exact exchange it needs. In our tests against 125 nonmagnetic solids' measured gaps, HSE06 was mostly nearer where PBE0 gave under 5 eV, which averaged 0.5 too wide. PBE0 was nearer above. Beyond 6.5 eV both fell short. The DFT code gives the levels and the moments, and our own scripts find the band edges among them."}, "notes": ["The DFT code calculated the crystal as relaxed in r²SCAN+U, with no atom moved and in its magnetic order, in PBE0, which has 25% exact exchange at every range, with the rest of exchange and correlation from PBE."], "structure": {"cell": {"a": 5.617, "b": 2.895, "c": 5.87, "beta": 103.99}, "sites": [["Cu", "2a", 0, 0, 0], ["Mn", "2d", 0, 0.5, 0.5], ["O", "4i", 0.0937, 0, 0.3197]], "relaxed_in": "r²SCAN+U (U = 1.7 eV on Mn)", "starting_structure": "a calculated one from the Materials Project"}, "values": {"band_gap_by_PBE0_in_eV": 2.65}, "notes_on_the_results": {"notes": ["Band gap (PBE0): 2.65 eV, indirect. The least direct gap is 3.09 eV. That is in the zone of the magnetic cell, which is twice as large as the crystal's primitive cell and folds its bands. r²SCAN+U's own gap is 0.75 eV, and its least direct gap is 1.12 eV.", "Moments in PBE0: Mn 3.35 (3.39 before) μB, with a net moment of 0.00 μB per formula unit."]}, "run_times": {"this_calculation": ["PBE0 single point (8 atoms, 72 k-points, spin-polarised): 14 s on 16 vCPUs (Intel Xeon).", "PBE0 single point with band energies (8 atoms, 72 k-points, bands at 8 k-points, spin-polarised): 23 s on 16 vCPUs (AMD EPYC).", "Together these used 9.9 vCPU-minutes."]}}